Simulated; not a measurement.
{"formula": "Ti3CuZn12", "space_group": "P4/mmm", "property": "relaxed structure and formation energy", "method": {"name": "r²SCAN", "program": "dft", "known_error": "On alloys and other crystals with few anions or none in our tests, it missed measured formation enthalpies by 0.05 eV per atom and volumes by 1.5% on average. Its competing phases and elements may have used any of our builds. Put on one zero, their energies agreed within 0.13 meV per atom in nine of ten, but about one magnetic run in fifty ended in another state."}, "notes": ["A learned potential took the relaxation's first steps, and DFT finished it. No distortion of lower symmetry was looked for, except any that an order of spins or orbitals brings, so the crystal may be unstable against one.", "The hull is built from a list of measured and predicted phases of these elements, in the same method. Most of those were relaxed by a learned potential and then loosely by DFT, which in a few left the potential's cell as it was.", "In our tests the cohesive energies of 22 transition metals missed by 0.4 eV per atom on average, and a compound carries its elements' errors in proportion.", "The states at the Fermi level are averaged over about 0.1 eV.", "A label such as Ti1 counts that element's sites, in the structure's order.", "The formation energy is relative to ω-Ti (lower in r²SCAN than its usual form), fcc Cu and hcp Zn.", "Our list of phases has no other structure of this formula, so none was compared."], "caution": "Some of these results are doubtful; see the notes after them.", "values": {"formation_energy_eV_per_atom": -0.182, "energy_above_hull_meV_per_atom": 13, "cohesive_energy_eV_per_atom": 2.41, "band_gap_eV": 0.0, "states_at_fermi_level_per_eV_per_atom": 0.43, "unenhanced_sommerfeld_coefficient_mJ_per_K2_per_mol_of_atoms": 1.01, "density_g_per_cm3": 7.24, "volume_Å3_per_atom": 14.22, "magnetic_order": "antiferromagnetic", "kind_of_order_is_decided_in_this_method": false, "net_moment_μB_per_formula_unit": 0.0, "dimensions_of_bonding": 3, "is_polar": false, "nearest_neighbours_Å": {"Cu–Zn": 2.59, "Zn–Zn": 2.59, "Ti–Zn": 2.71}, "neighbours": {"Ti1 and Ti2": "12 Zn at 2.71 to 2.78 Å [cuboctahedron]", "Cu": "12 Zn (8 at 2.59 and 4 at 2.78 Å) [cuboctahedron]", "Zn1 and Zn3": "8 Zn at 2.70 to 2.75 Å and 4 Ti at 2.78 Å [cuboctahedron]", "Zn2": "8 Zn at 2.59 Å and 4 Cu at 2.78 Å [cuboctahedron]", "Zn4": "4 Ti at 2.74 Å and 8 Zn (2 at 2.74, 2 at 2.75 and 4 at 2.78 Å) [cuboctahedron]", "Zn5": "2 Cu at 2.59 Å, 8 Zn (2 at 2.59, 2 at 2.70 and 4 at 2.78 Å) and 2 Ti at 2.71 Å [cuboctahedron]"}, "shortest_distances_of_other_pairs_Å": {"Ti–Cu": 3.55, "Ti–Ti": 3.81, "Cu–Cu": 3.93}, "lowest_mixture_of_other_formulas": [{"formula": "TiZn2", "space_group": "P6_3/mmc", "share_of_atoms": 0.509, "formation_energy_eV_per_atom": -0.29, "structure_is_from": "the Materials Project"}, {"formula": "TiCu2Zn20", "space_group": "Fd-3m", "share_of_atoms": 0.408, "formation_energy_eV_per_atom": -0.091, "structure_is_by_analogy": true}, {"formula": "Cu17Zn35", "space_group": "P1", "share_of_atoms": 0.083, "formation_energy_eV_per_atom": -0.115, "structure_is_from": "the Materials Project"}], "energy_above_that_mixture_meV_per_atom": 13}, "structure": {"cell": {"a": 3.931, "c": 14.723}, "sites": [["Ti", "1a", 0, 0, 0], ["Ti", "2g", 0, 0, 0.2587], ["Cu", "1b", 0, 0, 0.5], ["Zn", "1c", 0.5, 0.5, 0], ["Zn", "1d", 0.5, 0.5, 0.5], ["Zn", "2h", 0.5, 0.5, 0.2594], ["Zn", "4i", 0, 0.5, 0.1292], ["Zn", "4i", 0, 0.5, 0.3852]], "relaxed_in": "r²SCAN", "before_relaxation": {"source": "a calculated one from the Alexandria database", "space_group": "P4/mmm", "cell": {"a": 3.988, "c": 14.896}, "sites": [["Ti", "1a", 0, 0, 0], ["Ti", "2g", 0, 0, 0.2581], ["Cu", "1b", 0, 0, 0.5], ["Zn", "1c", 0.5, 0.5, 0], ["Zn", "1d", 0.5, 0.5, 0.5], ["Zn", "2h", 0.5, 0.5, 0.2574], ["Zn", "4i", 0, 0.5, 0.1285], ["Zn", "4i", 0, 0.5, 0.3834]]}}, "notes_on_the_results": {"notes": ["The relaxed crystal is itself among the listed phases, one from Alexandria.", "The magnetic order is undecided, since the lowest states are too close to rank with confidence. Only some starts reach its moments, and DFT often gives such a metal moments that the real one lacks, so this one's may not be real."]}, "run_times": {"relaxation_and_ground_state": ["The learned potential PET-MAD, first guess at the structure, which DFT may not use (16 atoms): 9 s on 4 vCPUs (AMD EPYC).", "r²SCAN single point, 6 runs (16 atoms): from 12 s (196 k-points, light settings) to 30 s (36 k-points, spin-polarised) on 4 vCPUs (AMD EPYC), summing to 1.8 min.", "r²SCAN single point, 11 runs: from 10 s (16 atoms, 243 k-points, spin-polarised, light settings) to 94 s (32 atoms, 576 k-points, spin-polarised) on 16 vCPUs (AMD EPYC), summing to 4.7 min.", "r²SCAN relaxation, 2 runs (16 atoms, 196 k-points): 9 s (2 steps) and 10 s (5 steps) on 16 vCPUs (AMD EPYC).", "r²SCAN single point with band energies (32 atoms, 576 k-points, bands at 65 k-points, spin-polarised): 2.0 min on 16 vCPUs (AMD EPYC).", "Together these used 2.0 vCPU-hours."]}}